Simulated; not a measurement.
{"guest": "C", "face": "CoAl(110)", "about": "C on the face and between the atoms under it. That bears on whether it gathers at the face of a growing film of CoAl, or is buried in it. The face was cut from the crystal with a = 2.84 Å, with Al and Co outermost. It's the face that NiAl and RhAl have lowest in rev-vdW-DF2, and its surface energy is 5% above that of CoAl's own lowest, (210), at the middle of the film's range of chemical potentials. In r²SCAN+rVV10 a thinner clean slab has a lower magnetic state, which isn't used.", "coverage": "1 C atom in the cell, or 1.5 on each nm²", "method": "Plane-wave PAW DFT in VASP 6.6.1, with its usual datasets at 450 eV. rev-vdW-DF2 made the structures, from the proposals of the learned potential PET-MAD. RPBE, BEEF-vdW and r²SCAN+rVV10 are single points on those, with all lengths scaled to each one's own lattice. The face is an ideal one, in a small cell with no other defect, and energies are electronic unless they say otherwise. The slab is Al36Co36, 10.1 Å thick with its lowest 24 atoms held, in a cell of 0.68 nm² by 23.5 Å. Its k-mesh is 3×3 for structures and 4×4 shifted for energies, which are extrapolated from a Gaussian smearing of 0.2 eV, and have a dipole correction. The slab's runs have no spin, and each state was tested for a magnet from one start in rev-vdW-DF2. Against rev-vdW-DF2's, lengths are +1.3% in RPBE, +0.7% in BEEF-vdW, -0.7% in r²SCAN+rVV10. A depth is measured from the surface that a ball of radius 4 Å traces as it rolls over the film's nuclei. An atom is on the face where that is negative, shallow down to 2.15 Å, and deep from there to 4.3 Å.", "search": "PET-MAD relaxed 133 starts of the atom, on the face and under it, and found 14 minima that leave the other atoms on their sites. DFT relaxed the lowest few of each zone. A zone's state is the lowest that ended there. Any structure in which whole planes of the film had slid was set aside, even if lower, since these values are for the unfaulted film. PET-MAD then tried 28 bands between near minima, and 48 pushes of the atom. A top is the highest saddle that DFT converged on the lowest route that was found between two states, and was followed down on both sides. A route may begin at any site on the face whose depth is less than −0.8 Å, since moves along the face are taken to be easier. A lower state or route may exist, and a hop this near the face needn't have the bulk's barrier. Last, as a test, each buried state with a film atom over 0.6 Å off its clean site was shaken at random, by about 0.08 Å an atom, and relaxed again. One such shake can miss an unstable state.", "known_errors": ["Our check against measurements, mostly quoted ones, had only lone atoms in pure metals, with no halogen and only two on a lattice site. It added the interstitials' zero-point energies. For the deepest H's energy against the enthalpy of solution in the bulk, in 14 cases (H), rev-vdW-DF2 was off by a mean 0.11 eV (24% of their mean size), and by 21% in the changes between them, which met our mark. The first figure is 42% in RPBE, 52% in BEEF-vdW and 23% in r²SCAN+rVV10. For the face's state against the deepest, beside the enthalpy of segregation, in 15 cases (C, S, Si and H), rev-vdW-DF2 was off by a mean 0.29 eV (23% of their mean size), and by 56% in the changes between them, which missed our mark. The first figure is 25% in RPBE, 25% in BEEF-vdW and 30% in r²SCAN+rVV10. Those on a lattice site were off by 0.70 eV (50%) and 0.75 eV (79%), against measurements that we had marked beforehand as weak.", "For the barriers against measured ones, most of which are of diffusion in the bulk and were set beside the inner hop's, in 15 cases (C, H, N and O), rev-vdW-DF2 was off by a mean 0.24 eV (18% of their mean size), and by 34% in the changes between them, which missed our mark. The first figure is 17% in RPBE, 19% in BEEF-vdW and 19% in r²SCAN+rVV10.", "In random samples, the differences between a case's states and tops moved by a mean 0.01 eV (1% of their mean size) and at most 0.10 eV, in 174 cases, with two more k-points each way in rev-vdW-DF2. Lone atoms' formation energies then moved by a mean 0.01 eV (1% of their mean size) and at most 0.14 eV, in 171 cases. The Bader charges' grid wasn't tested.", "Our DFT code, a second code with its own datasets, differed on the energies between states and tops by a mean 0.02 eV (1% of their mean size) and at most 0.14 eV, in 122 cases, and in r²SCAN+rVV10 by a mean 0.02 eV (1% of their mean size) and at most 0.15 eV, in 122 cases. It didn't repeat the formation energies.", "On lattice sites, a larger slab moved those differences in rev-vdW-DF2 by a mean 0.11 eV (13% of their mean size) and at most 0.53 eV, in 18 cases, and the formation energies by a mean 0.09 eV (5% of their mean size) and at most 0.59 eV, in 20 cases.", "Between the atoms, a larger slab moved those differences in rev-vdW-DF2 by a mean 0.08 eV (4% of their mean size) and at most 0.37 eV, in 9 cases, and the formation energies by a mean 0.05 eV (4% of their mean size) and at most 0.20 eV, in 9 cases.", "With three times the starts, on the same potential, 1 of 119 states and 1 of 15 tops were new or over 0.05 eV lower."], "states": {"on the face": {"formation_energy_eV": {"from": "CH4 less 2 H2, in the gas", "rev-vdW-DF2": 1.59, "RPBE": 1.93, "BEEF-vdW": 1.82, "r²SCAN+rVV10": 1.76, "range": "0.34 eV, 19% of their mean size", "signs": "agree"}, "in_rev-vdW-DF2": {"depth_Å": -0.79, "height_over_the_clean_face's_outermost_atoms_Å": 0.3, "nearest_neighbours_Å": {"Co": [1.74, 1.74], "Al": [2.08, 2.08]}, "bader_charge_e": -1.56, "largest_move_of_a_film_atom_Å": 0.27, "strain_energy_of_the_film_without_its_guests_on_the_structures_mesh_eV": 0.47, "wavenumbers_cm-1": "368 575 893", "it_and_its_neighbours_Å": "C 0.00 0.00 0.30; Co -0.56 1.58 -0.14; Co 0.56 -1.58 -0.14; Al -1.94 -0.68 0.00; Al 1.94 0.68 0.00"}}, "shallow": {"formation_energy_eV": {"from": "CH4 less 2 H2, in the gas", "rev-vdW-DF2": 2.2, "RPBE": 2.72, "BEEF-vdW": 2.58, "r²SCAN+rVV10": 2.66, "range": "0.52 eV, 20% of their mean size", "signs": "agree"}, "energy_over_that_on_the_face_eV": {"rev-vdW-DF2": 0.61, "RPBE": 0.79, "BEEF-vdW": 0.76, "r²SCAN+rVV10": 0.9, "range": "0.29 eV, 38% of their mean size", "signs": "agree"}, "in_rev-vdW-DF2": {"depth_Å": 0.8, "height_over_the_clean_face's_outermost_atoms_Å": -0.9, "nearest_neighbours_Å": {"Co": [1.85, 1.85, 1.94, 1.94], "Al": [1.99, 2.05]}, "bader_charge_e": -1.51, "largest_move_of_a_film_atom_Å": 0.87, "strain_energy_of_the_film_without_its_guests_on_the_structures_mesh_eV": 1.24, "wavenumbers_cm-1": "567 603 678", "it_and_its_neighbours_Å": "C 0.00 0.00 -0.90; Co -0.57 -1.63 -0.24; Co -1.47 0.90 -0.24; Co 0.28 1.52 -2.07; Co 1.18 -1.00 -2.07; Al -1.32 -0.47 -2.31; Al 1.18 0.42 0.72"}}, "deep": {"formation_energy_eV": {"from": "CH4 less 2 H2, in the gas", "rev-vdW-DF2": 3.8, "RPBE": 4.17, "BEEF-vdW": 4.09, "r²SCAN+rVV10": 4.53, "range": "0.73 eV, 18% of their mean size", "signs": "agree"}, "energy_over_that_on_the_face_eV": {"rev-vdW-DF2": 2.21, "RPBE": 2.24, "BEEF-vdW": 2.27, "r²SCAN+rVV10": 2.77, "range": "0.56 eV, 24% of their mean size", "signs": "agree"}, "in_rev-vdW-DF2": {"depth_Å": 2.83, "height_over_the_clean_face's_outermost_atoms_Å": -3.03, "nearest_neighbours_Å": {"Co": [1.88, 1.89, 1.92, 1.92], "Al": [1.9, 1.9]}, "bader_charge_e": -1.65, "largest_move_of_a_film_atom_Å": 0.67, "strain_energy_of_the_film_without_its_guests_on_the_structures_mesh_eV": 1.74, "wavenumbers_cm-1": "581 601 819", "it_and_its_neighbours_Å": "C 0.00 0.00 -3.03; Co -0.44 -1.59 -2.13; Co -1.36 0.95 -2.13; Al -1.27 -0.45 -4.36; Al 1.22 0.44 -1.64; Co 0.36 1.58 -4.06; Co 1.28 -0.99 -4.06"}}}, "barriers": {"rates": "By transition-state theory for one atom, at kT/h over the highest in free energy of the top and the two states, with no tunnelling or count of equivalent paths. Only that atom vibrates, harmonically and as in rev-vdW-DF2, with modes under 50 cm⁻¹ raised to that. At a top it has the two modes across its own motion.", "°C": [200, 300, 400], "from the face to the shallow state": {"route": "PET-MAD's route has 1 saddle. DFT tried the tops of 3 routes.", "inward": {"barrier_eV": {"rev-vdW-DF2": 1.24, "RPBE": 1.32, "BEEF-vdW": 1.29, "r²SCAN+rVV10": 1.48, "range": "0.24 eV, 18% of their mean size"}, "rev-vdW-DF2_zero_point_change_to_the_top_eV": -0.02, "rev-vdW-DF2_prefactor_at_300_°C_per_s": "7.1e+12", "log10_rate_constant_per_s": {"rev-vdW-DF2": [-0.2, 2.1, 3.8], "RPBE": [-1.0, 1.5, 3.2], "BEEF-vdW": [-0.7, 1.7, 3.4], "r²SCAN+rVV10": [-2.7, 0.0, 2.0], "range": [2.5, 2.1, 1.8]}}, "outward": {"barrier_eV": {"rev-vdW-DF2": 0.63, "RPBE": 0.53, "BEEF-vdW": 0.54, "r²SCAN+rVV10": 0.58, "range": "0.10 eV, 18% of their mean size"}, "rev-vdW-DF2_zero_point_change_to_the_top_eV": -0.03, "rev-vdW-DF2_prefactor_at_300_°C_per_s": "8.4e+12", "log10_rate_constant_per_s": {"rev-vdW-DF2": [6.5, 7.6, 8.4], "RPBE": [7.5, 8.5, 9.2], "BEEF-vdW": [7.4, 8.4, 9.1], "r²SCAN+rVV10": [6.9, 8.0, 8.8], "range": [1.0, 0.9, 0.8]}}, "top_in_rev-vdW-DF2": {"depth_Å": 0.07, "height_over_the_clean_face's_outermost_atoms_Å": -0.44, "nearest_neighbours_Å": {"Co": [1.76, 1.76], "Al": [1.98, 2.0]}, "bader_charge_e": -1.59, "largest_move_of_a_film_atom_Å": 0.67, "strain_energy_of_the_film_without_its_guests_on_the_structures_mesh_eV": 1.27, "wavenumbers_cm-1": "640 798", "it_and_its_neighbours_Å": "C 0.00 0.00 -0.44; Co -1.17 1.29 -0.20; Co -0.01 -1.75 -0.22; Al 1.70 0.50 0.45; Al -0.74 -0.34 -2.26"}, "minima_on_its_two_sides_in_rev-vdW-DF2": {"outer": {"is": "on the face", "depth_Å": -0.79, "eV_against_the_top_on_the_structures_mesh": -1.23}, "inner": {"is": "shallow", "depth_Å": 0.8, "eV_against_the_top_on_the_structures_mesh": -0.62}}}, "from the shallow state to the deep state": {"route": "PET-MAD's route has 2 saddles, of which DFT tried the highest 1. DFT tried the tops of 2 routes.", "inward": {"barrier_eV": {"rev-vdW-DF2": 2.34, "RPBE": 2.16, "BEEF-vdW": 2.21, "r²SCAN+rVV10": 2.62, "range": "0.46 eV, 20% of their mean size"}, "rev-vdW-DF2_zero_point_change_to_the_top_eV": -0.02, "rev-vdW-DF2_prefactor_at_300_°C_per_s": "8.2e+12", "log10_rate_constant_per_s": {"rev-vdW-DF2": [-11.8, -7.5, -4.4], "RPBE": [-9.9, -5.9, -3.1], "BEEF-vdW": [-10.4, -6.3, -3.4], "r²SCAN+rVV10": [-14.8, -9.9, -6.5], "range": [4.9, 4.0, 3.4]}}, "outward": {"barrier_eV": {"rev-vdW-DF2": 0.74, "RPBE": 0.72, "BEEF-vdW": 0.7, "r²SCAN+rVV10": 0.75, "range": "0.05 eV, 7% of their mean size"}, "rev-vdW-DF2_zero_point_change_to_the_top_eV": -0.03, "rev-vdW-DF2_prefactor_at_300_°C_per_s": "8.8e+12", "log10_rate_constant_per_s": {"rev-vdW-DF2": [5.3, 6.7, 7.7], "RPBE": [5.6, 6.9, 7.8], "BEEF-vdW": [5.8, 7.1, 8.0], "r²SCAN+rVV10": [5.2, 6.6, 7.6], "range": [0.6, 0.5, 0.4]}}, "top_in_rev-vdW-DF2": {"depth_Å": 2.41, "height_over_the_clean_face's_outermost_atoms_Å": -2.57, "nearest_neighbours_Å": {"Co": [1.75, 1.78], "Al": [1.94, 1.94]}, "bader_charge_e": -1.64, "largest_move_of_a_film_atom_Å": 0.5, "strain_energy_of_the_film_without_its_guests_on_the_structures_mesh_eV": 1.77, "wavenumbers_cm-1": "674 793", "it_and_its_neighbours_Å": "C 0.00 0.00 -2.57; Co 0.99 -1.33 -2.02; Co -0.16 1.73 -2.17; Al 0.62 0.41 -4.37; Al -1.73 -0.45 -1.82"}, "minima_on_its_two_sides_in_rev-vdW-DF2": {"outer": {"is": "shallow", "depth_Å": 0.81, "eV_against_the_top_on_the_structures_mesh": -2.26}, "inner": {"is": "deep", "depth_Å": 2.85, "eV_against_the_top_on_the_structures_mesh": -0.72}}}}, "doubts": ["Some of these results are doubtful; see the notes after them."], "notes_on_the_results": {"doubts": ["The deep state has a whole plane of the film shifted sideways by 0.3 Å, so its energy may depend on the slab's size."]}, "run_times": ["rev-vdW-DF2 single points on a crystal at several volumes in VASP (2 atoms): 338 s on 16 vCPUs (AMD EPYC).", "RPBE single points on a crystal at several volumes in VASP (2 atoms): 24 s on 16 vCPUs (AMD EPYC).", "BEEF-vdW single points on a crystal at several volumes in VASP (2 atoms): 388 s on 16 vCPUs (AMD EPYC).", "r²SCAN+rVV10 single points on a crystal at several volumes in VASP (2 atoms): 83 s on 16 vCPUs (AMD EPYC).", "a search with the learned potential PET-MAD, 6 runs (72 to 73 atoms): 23 to 811 s each on 16 vCPUs (AMD EPYC, Intel Xeon).", "rev-vdW-DF2 relaxation of a slab in VASP, with the learned potential PET-MAD choosing the steps, 13 runs (72 to 73 atoms): 329 to 2,362 s each on 16 vCPUs (AMD EPYC, Intel Xeon).", "rev-vdW-DF2 single point on a slab in VASP, with Bader's charges by critic2, 6 runs (72 to 73 atoms): 444 to 792 s each on 16 vCPUs (AMD EPYC, Intel Xeon).", "RPBE, BEEF-vdW and r²SCAN+rVV10 single points on a slab in VASP, 6 runs (72 to 73 atoms): 3,101 to 4,317 s each on 16 vCPUs (AMD EPYC).", "rev-vdW-DF2 test for spin in VASP (72 atoms): 4,205 s on 16 vCPUs (Intel Xeon).", "rev-vdW-DF2 test for spin, force constants of a guest, and single point without it in VASP, 5 runs (73 atoms): 3,616 to 10,994 s each on 16 vCPUs (AMD EPYC, Intel Xeon).", "rev-vdW-DF2 search for a saddle in VASP, with the learned potential PET-MAD choosing the steps, 5 runs (73 atoms): 1,017 to 2,171 s each on 16 vCPUs (AMD EPYC, Intel Xeon).", "rev-vdW-DF2 relaxations from a saddle's two sides in VASP, with the learned potential PET-MAD choosing the steps, 2 runs (73 atoms): 2,395 to 4,509 s each on 16 vCPUs (AMD EPYC).", "rev-vdW-DF2 band between two minima in VASP, with the learned potential PET-MAD choosing the steps (73 atoms): 7,754 s on 32 vCPUs (AMD EPYC).", "rev-vdW-DF2 relaxation of a molecule, and its single points in four functionals, in VASP, 2 runs (2 to 5 atoms): 132 to 153 s each on 16 vCPUs (AMD EPYC)."]}